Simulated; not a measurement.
{"formula": "C10H11NO4", "space_group": "P-1", "property": "effective masses", "method": {"name": "r²SCAN+rVV10 without spin–orbit coupling or phonons, as the bare bands' conductivity masses, averaged over each edge's carriers at 300 K", "program": "The DFT code and BoltzTraP2 26.3.1"}, "notes": ["A carrier's mass is the harmonic mean over directions.", "The distance to the next band is the least at one k-point, among the states within 0.1 eV of the edge.", "Coordinates of k are in the reciprocal axes of the conventional cell.", "The remaining notes are on the crystal's structure and ground state.", "In a crystal of molecules, the gap in r²SCAN+rVV10 was typically 35 to 45% narrower than by G₀W₀ in our tests."], "structure": {"cell": {"a": 6.399, "b": 7.17, "c": 10.212, "alpha": 93.8, "beta": 100.78, "gamma": 92.6}, "sites": [["C", "2i", 0.035, 0.2426, 0.4311], ["C", "2i", 0.045, 0.3115, 0.1409], ["C", "2i", 0.0829, 0.188, 0.675], ["C", "2i", 0.1367, 0.6514, 0.7907], ["C", "2i", 0.1377, 0.6806, 0.6614], ["C", "2i", 0.2316, 0.6825, 0.4469], ["C", "2i", 0.2784, 0.122, 0.6948], ["C", "2i", 0.3157, 0.6407, 0.5882], ["C", "2i", 0.3244, 0.5761, 0.876], ["C", "2i", 0.3714, 0.07, 0.8278], ["H", "2i", 0.013, 0.7659, 0.956], ["H", "2i", -0.0051, 0.2006, 0.7561], ["H", "2i", 0.1163, 0.446, 0.1206], ["H", "2i", 0.1677, 0.2357, 0.1996], ["H", "2i", 0.2746, 0.45, 0.9197], ["H", "2i", 0.3716, 0.1067, 0.6176], ["H", "2i", 0.3661, 0.4969, 0.5906], ["H", "2i", 0.3871, 0.6782, 0.9604], ["H", "2i", 0.3828, 0.0317, 0.071], ["H", "2i", 0.4526, 0.543, 0.8232], ["H", "2i", 0.4612, 0.73, 0.6257], ["O", "2i", 0.2046, 0.1846, 0.4147], ["O", "2i", 0.2827, 0.0882, 0.9255], ["O", "2i", 0.3122, 0.6596, 0.3496], ["O", "2i", 0.4392, 0.9979, 0.1652], ["N", "2i", 0.0298, 0.7561, 0.4427]], "relaxed_in": "r²SCAN+rVV10", "starting_structure": "a measured one from the Crystallography Open Database"}, "values": {"electron_mass_mₑ": 3.0, "electron_masses_by_direction_mₑ": {"at 26° from [1−11]": 1.3, "at 2° from [111]": 5.2, "at 24° from a": 18}, "electron_density_of_states_mass_mₑ": 3.6, "effective_density_of_conduction_states_at_300_K_per_cm3": 1.7e+20, "conduction_bottom_at": "zone-boundary point k = (0.5, 0, 0)", "distance_to_the_next_conduction_band_eV": 0.35, "hole_mass_mₑ": 4.9, "hole_masses_by_direction_mₑ": {"at 8° from [1−11]": 2.8, "at 23° from [111]": 5.3, "at 16° from [10−1]": 16}, "hole_density_of_states_mass_mₑ": 5.4, "effective_density_of_valence_states_at_300_K_per_cm3": 3.2e+20, "valence_top_at": "zone-boundary point k = (0, 0.5, 0)", "distance_to_the_next_valence_band_eV": 0.17}, "ground_state": {"method": "r²SCAN+rVV10", "program": "dft", "energy_above_hull_meV_per_atom": 185, "magnetic_order": "none"}, "notes_on_the_results": {"notes": ["The remaining notes are on the crystal's structure and ground state.", "Its volume ends 9% smaller than in the measured structure from which it began. The calculation leaves out thermal and zero-point expansion."], "on_the_method": {"known_error": "We have no test on crystals of molecules or on bands as narrow as its electrons' and holes', whose masses depend strongly on the functional, and whose real carriers often hop as small polarons."}}, "run_times": {"this_property": ["r²SCAN+rVV10 single point with band energies, 5 runs (52 atoms, 24 k-points): from 13 s (bands at 64 k-points) to 34 s (bands at 320 k-points) on 16 vCPUs, summing to 2.0 min.", "BoltzTraP2, band interpolation and Boltzmann transport (52 atoms, 6 bands, 595 irreducible k-points): 7 s on 4 vCPUs (AMD EPYC).", "Together these used 32 vCPU-minutes."]}}